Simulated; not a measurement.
{"formula": "Cs2LiCo(CN)6", "space_group": "Fm-3m", "property": "relaxed structure and formation energy", "method": {"name": "r²SCAN", "program": "dft", "known_error": "On compounds other than oxides and halides in our tests, it missed measured formation enthalpies by 0.06 eV per atom and volumes by 1.6% on average. Its competing phases and elements may have used one too. Put on one zero, their energies agreed within 0.13 meV per atom in nine of ten, but about one magnetic run in fifty ended in another state."}, "notes": ["A learned potential took the relaxation's first steps, and DFT finished it. No distortion of lower symmetry was looked for, except any that an order of spins or orbitals brings, so the crystal may be unstable against one.", "The hull is built from a list of measured and predicted phases of these elements, in the same method. Most of those were relaxed by a learned potential and then loosely by DFT, which in a few left the potential's cell as it was.", "In our tests the cohesive energies of 22 transition metals missed by 0.4 eV per atom on average, and a compound carries its elements' errors in proportion.", "Our list of phases has no other structure of this formula, so none was compared.", "The gap in r²SCAN is typically 20 to 30% too narrow, by our tests.", "r²SCAN puts the magnetic metals Cr, Fe and Co too low in energy beside many of their compounds, so this crystal's energy above the hull may be too high."], "structure": {"cell": {"a": 10.463}, "sites": [["Cs", "8c", 0.25, 0.25, 0.25], ["Li", "4a", 0, 0, 0], ["Co", "4b", 0.5, 0.5, 0.5], ["C", "24e", 0.3213, 0, 0], ["N", "24e", 0.2103, 0, 0]], "relaxed_in": "r²SCAN", "before_relaxation": {"source": "a calculated one from the Materials Project", "space_group": "Fm-3m", "cell": {"a": 10.608}, "sites": [["Cs", "8c", 0.25, 0.25, 0.25], ["Li", "4a", 0, 0, 0], ["Co", "4b", 0.5, 0.5, 0.5], ["C", "24e", 0.3232, 0, 0], ["N", "24e", 0.2124, 0, 0]]}}, "values": {"formation_energy_eV_per_atom": -0.256, "energy_above_hull_meV_per_atom": 49, "cohesive_energy_eV_per_atom": 5.39, "band_gap_eV": 4.8, "gap_is_direct": false, "least_direct_gap_eV": 4.82, "density_g_per_cm3": 2.83, "volume_Å3_per_atom": 17.9, "magnetic_order": "none", "dimensions_of_bonding": 3, "is_polar": false, "nearest_neighbours_Å": {"C–N": 1.16, "Co–C": 1.87, "Li–N": 2.2, "Cs–N": 3.72}, "neighbours": {"Cs": "12 N at 3.72 Å and 12 C at 3.77 Å", "Li": "6 N at 2.20 Å [LiN₆ octahedron]", "Co": "6 C at 1.87 Å [CoC₆ octahedron]", "C": "1 N at 1.16 Å, 1 Co at 1.87 Å (N–C–Co 180°) and 4 Cs at 3.77 Å", "N": "1 C at 1.16 Å, 1 Li at 2.20 Å and 4 Cs at 3.72 Å"}, "lowest_mixture_of_other_formulas": [{"formula": "CsC2N3", "space_group": "P1", "share_of_atoms": 0.562, "formation_energy_eV_per_atom": -0.25, "structure_is_from": "our own calculations"}, {"formula": "Li2CN2", "space_group": "I4/mmm", "share_of_atoms": 0.156, "formation_energy_eV_per_atom": -0.765, "structure_is_from": "the Materials Project"}, {"formula": "C", "share_of_atoms": 0.141}, {"formula": "Cs2CN2", "space_group": "C2/m", "share_of_atoms": 0.078, "formation_energy_eV_per_atom": -0.566, "structure_is_from": "the Materials Project"}, {"formula": "Co", "share_of_atoms": 0.062}], "energy_above_that_mixture_meV_per_atom": 49}, "notes_on_the_results": {"notes": ["The formation energy is relative to bcc Cs, bcc Li, ferromagnetic fcc Co (lower in r²SCAN than its usual form), graphite and N₂ molecules.", "The relaxed crystal is itself among the listed phases, one from the Materials Project, and the Materials Project or the COD lists a sample in its space group.", "No moments survive from a start with parallel spins.", "The band gap is indirect, from X to a point near k = (0.58, 0, 0). At their nearest, the two edges' k-points lie 0.25 Å⁻¹ apart. The least direct gap lies at X. Here k is in the reciprocal axes of the conventional cell."]}, "run_times": {"relaxation_and_ground_state": ["r²SCAN single point, 3 runs (16 atoms): from 10 s (3×3×3 k-mesh, spin-polarised) to 10 s (5×5×5 k-mesh) on 4 vCPUs (AMD EPYC), summing to 30 s.", "r²SCAN relaxation (16 atoms, 3×3×3 k-mesh, 6 steps): 15 s on 4 vCPUs (AMD EPYC).", "r²SCAN single point with band energies, 2 runs (16 atoms, 3×3×3 k-mesh): 8 s (bands at 9 k-points) and 12 s (bands at 22 k-points) on 4 vCPUs (AMD EPYC).", "Together these used 4.3 vCPU-minutes."]}}